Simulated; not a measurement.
{"formula": "PbSn3Te4", "space_group": "Pm-3m", "property": "barrier to an atom's migration", "of": {"atom": "Te", "mechanism": "interstitial", "path": "the easiest"}, "method": {"name": "r²SCAN+rVV10 in a supercell, on paths from nudged elastic bands in the learned potential PET-MAD", "program": "The DFT code, with UPET 0.3.1 and ASE 3.30 for the paths", "known_error": "For insulators' own interstitials we have compared only four barriers with measurements, and plain r²SCAN was 0.2 to 0.4 eV too low for F in three fluorites, and 0.06 for Ag in AgBr."}, "notes": ["The barrier is the least energy, above the lowest form of one isolated interstitial, at which the hops that were found join into an endless path. The energy to make the interstitial, its binding to other defects, and zero-point motion are left out.", "The supercell has 64 atoms and repeats every 12.7 Å, with the crystal's lattice held. The supercell is neutral, but its interstitial may pass charge to the crystal's bands, and a real one may be charged.", "The potential's own values and the hops' lengths come from structures that the learned potential PET-MAD relaxed and DFT didn't. The potential was trained on r²SCAN.", "DFT starts each form from the potential's structure, and can relax it into another, so two forms with one energy in DFT may have become the same.", "The atoms may move in turn, so at the saddle the one that moves farthest needn't be in the bottleneck.", "An element's sites are numbered in the order in which the structure lists them.", "Fixed settings of the search for hops, unless a run says otherwise: BFGS relaxes the defect's forms to 0.015 eV/Å or for 150 steps, whichever comes first. A band starts with 5 to 9 images between its ends, and has springs of 1 eV/Å² and the improved tangent. FIRE moves it to 0.3 eV/Å or for 25 steps, and then, with its top image climbing and looser limits for the others, to 0.04 eV/Å or for 80 steps. A band that passes a resting place is split there. A top image that hasn't settled is then moved on its own, by BFGS. A hop is given up if its ends relax to other places, if over 0.12 eV/Å is left on its top image, or if an atom jumps over 2.2 Å between images. In a larger cell BFGS relaxes each form and saddle to 0.01 eV/Å or for 110 steps, with a saddle kept from moving along its band. Any band still running 120 minutes into the search is stopped, and so is any relaxation at 180 minutes.", "Fixed settings of DFT's correction of a hop: it takes up to 10 quasi-Newton steps, which start from the potential's force constants and move no atom over 0.2 Å. They end once the next is predicted to change the energy by under 0.02 eV, or 0.06 after the last that is allowed, and that change is added. A saddle whose first forces reach 0.15 eV/Å (rms) is also tested by a step off it, if any step is left.", "The values leave out spin–orbit coupling.", "The remaining notes are on the crystal's structure and ground state.", "Without spin–orbit coupling, the gap in r²SCAN+rVV10 of a compound of Pb, Bi or Po can be far wider than the real one, as it is in PbTe and Bi₂Te₃."], "caution": "Some of these results are doubtful; see the notes after them.", "structure": {"cell": {"a": 6.375}, "sites": [["Pb", "1a", 0, 0, 0], ["Sn", "3c", 0, 0.5, 0.5], ["Te", "1b", 0.5, 0.5, 0.5], ["Te", "3d", 0.5, 0, 0]], "relaxed_in": "r²SCAN+rVV10", "starting_structure": "an ordered model of a disordered alloy, made by putting other elements into a structure from the Materials Project or the Crystallography Open Database and relaxing it with the learned potential PET-OMat"}, "values": {"barrier_eV": 0.03, "path_crosses_the_crystal": "in all three directions", "hops_calculated_in_DFT": [{"between": "form A and form A", "atoms_move_by_Å": [2.02, 2.02], "saddle_above_the_lowest_form_eV": 0.03}, {"between": "form A and form A", "atoms_move_by_Å": [3.64, 3.64], "saddle_above_the_lowest_form_eV": 0.03}, {"between": "form A and form A", "atoms_move_by_Å": [2.53, 2.53], "saddle_above_the_lowest_form_eV": 0.21}], "energy_above_the_lowest_form_eV": {"form B": 0.0, "form A": 0.02}, "by_the_learned_potential_alone": {"barrier_without_size_correction_eV": 0.09, "energies_along_the_limiting_hop_without_size_correction_eV": [0.0, 0.06, 0.08, 0.05, 0.0, 0.01, 0.03, 0.07, 0.09, 0.05, 0.03, 0.02, 0.02, 0.06, 0.09, 0.08, 0.02], "limiting_hop_bows_by_Å": 0.9}}, "ground_state": {"method": "r²SCAN+rVV10", "program": "dft", "energy_above_hull_meV_per_atom": 5, "magnetic_order": "none"}, "notes_on_the_results": {"notes": ["As the potential relaxes it in this supercell, without DFT, the interstitial can rest in several forms. Form A is at (0.28, 0.28, 0.45), with 2 Sn at 2.85 Å, 1 more Sn at 3.44 Å, 2 Pb at 3.85 to 4.26 Å, 2 Te at 2.78 to 2.97 Å and 2 more Te at 3.81 Å. Form B, which is 0.08 eV higher, is a pair of Te atoms 2.68 Å apart, in place of one on a site of Te1.", "The limiting hop is nearly flat, with its middle a little below its ends, so the barrier is the interstitial's own energy at those, above its lowest form. As the potential relaxes it, form A has equivalent places 0.7 Å apart, which the search counts as one. No saddle was sought for the step between them, so if the path needs that step, the barrier may be higher.", "The barrier isn't corrected for the strain between the defect and its periodic copies, which is often worth 0.1 eV. The potential's correction, from a cell of 256 atoms (22.1 Å), wasn't applied, since it would cancel over half of the barrier: it is −0.09 eV, on structures that the potential relaxed and DFT didn't.", "Where the potential has the limiting hop's saddle, the Te that moves farthest has 3 Sn at 2.97 to 3.42 Å and 2 Pb at 3.17 to 3.22 Å (of the other atoms the nearest is Te, at 3.51 Å). If its nearest Sn at the saddle had stayed where they are in the perfect crystal, they would be 3.02 to 3.29 Å away. In the potential, and before any correction for the cell's size, the limiting hop has a resting place on the way, 0.09 eV below the saddle.", "The interstitial and the saddle were both started with a spin, and ended with none.", "On the potential's interstitial and saddle, r²SCAN+rVV10 found forces of 0.08 eV/Å (rms). Relaxing them in r²SCAN+rVV10 moved atoms by up to 0.24 Å. That took 3 steps for the interstitial and 3 steps for the saddle.", "For such a defect a potential can be much farther from DFT than for a simple ion in a salt. The saddle that limits the potential's easiest path in the larger cell lies there at 0.03 eV, against 0.10 eV in the supercell, so the cell's size may matter more than usual. To the potential this lattice is squeezed, with a mean pressure of 1.0 GPa, which can shift its own values.", "In the supercell the potential has 0.10 eV for the saddle that limits its own easiest path, and on the same structures, with no atom moved, a second potential, PET-OMat, has 0.06 eV.", "The search follows a limited number of forms and hops, and can miss a lower path. Of 27 candidate hops, 10 were followed to a saddle."]}, "run_times": {"this_property": ["The learned potential PET-MAD, relaxations and nudged elastic bands for an interstitial's hops (65 atoms, at least 10 paths, minima and saddles relaxed again with 257 atoms): 14 min on 16 vCPUs (Intel Xeon).", "The learned potential PET-MAD, finite-difference Hessian to precondition DFT's steps, 5 runs (65 atoms): 44 to 52 s each on 4 vCPUs (AMD EPYC), summing to 3.9 min.", "r²SCAN+rVV10 single point, 17 runs (65 atoms, 4 k-points, spin-polarised): 38 to 80 s each on 16 vCPUs, summing to 15 min.", "Together these used 7.8 vCPU-hours."]}}